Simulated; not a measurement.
{"formula": "Zr4PtGa", "space_group": "P4/mcc", "property": "relaxed structure and formation energy", "method": {"name": "r²SCAN", "program": "dft", "known_error": "On alloys and other crystals with few anions or none in our tests, it missed measured formation enthalpies by 0.05 eV per atom and volumes by 1.5% on average. Its competing phases and elements may have used any of our builds. Put on one zero, their energies agreed within 0.13 meV per atom in nine of ten, but about one magnetic run in fifty ended in another state."}, "notes": ["A learned potential took the relaxation's first steps, and DFT finished it. No distortion of lower symmetry was looked for, except any that an order of spins or orbitals brings, so the crystal may be unstable against one.", "In our tests the cohesive energies of 22 transition metals missed by 0.4 eV per atom on average, and a compound carries its elements' errors in proportion.", "The states at the Fermi level are averaged over about 0.1 eV.", "The formation energy is relative to ω-Zr (lower in r²SCAN than its usual form), fcc Pt and α-Ga."], "structure": {"cell": {"a": 6.704, "c": 5.448}, "sites": [["Zr", "8m", 0.1567, 0.3409, 0], ["Pt", "2a", 0, 0, 0.25], ["Ga", "2c", 0.5, 0.5, 0.25]], "relaxed_in": "r²SCAN", "before_relaxation": {"source": "a guess, made by putting other elements into a known structure and scaling its cell", "space_group": "P4/mcc", "cell": {"a": 6.766, "c": 5.381}, "sites": [["Zr", "8m", 0.1514, 0.3339, 0], ["Pt", "2a", 0, 0, 0.25], ["Ga", "2c", 0.5, 0.5, 0.25]]}}, "values": {"formation_energy_eV_per_atom": -0.663, "energy_above_hull_meV_per_atom": 15, "cohesive_energy_eV_per_atom": 5.88, "band_gap_eV": 0.0, "states_at_fermi_level_per_eV_per_atom": 0.83, "unenhanced_sommerfeld_coefficient_mJ_per_K2_per_mol_of_atoms": 1.96, "density_g_per_cm3": 8.54, "volume_Å3_per_atom": 20.41, "magnetic_order": "antiferromagnetic", "kind_of_order_is_decided_in_this_method": true, "net_moment_μB_per_formula_unit": 0.0, "dimensions_of_bonding": 3, "is_polar": false, "nearest_neighbours_Å": {"Ga–Ga": 2.72, "Pt–Pt": 2.72, "Zr–Pt": 2.86}, "neighbours": {"Zr": "2 Pt at 2.86 Å, 2 Ga at 2.88 Å and 11 Zr at 2.99 to 3.59 Å", "Pt": "2 Pt at 2.72 Å and 8 Zr at 2.86 Å", "Ga": "2 Ga at 2.72 Å and 8 Zr at 2.88 Å"}, "lowest_mixture_of_other_formulas": [{"formula": "Zr2Ga", "space_group": "I4/mcm", "share_of_atoms": 0.5, "formation_energy_eV_per_atom": -0.53, "structure_is_from": "the Materials Project"}, {"formula": "Zr2Pt", "space_group": "I4/mcm", "share_of_atoms": 0.5, "formation_energy_eV_per_atom": -0.825, "structure_is_by_analogy": true}], "energy_above_that_mixture_meV_per_atom": 15}, "notes_on_the_results": {"notes": ["The hull is built from a list of measured and predicted phases of these elements, in the same method. Most of those were relaxed by a learned potential and then loosely by DFT, which in a few left the potential's cell as it was. Unlike the crystal, the competing phases and elements weren't searched for opposed orders of spins that no one atom holds, which could lower some of them.", "Another structure of this formula, one from Alexandria in space group I422, lies 10 meV per atom above the crystal.", "Each spin is spread over several atoms or lies between them. The spin density's absolute value adds up to 0.82 μB per formula unit, and the moments within atomic spheres, without their signs, to 0.38. The state that counts as parallel spins has a net moment of 0.39 μB per formula unit. DFT often gives a metal weak moments that the real one lacks, so this one's may not be real.", "Its bands and formation energy have no values with spin–orbit coupling, since the run with it ended with other moments than the run without, which may or may not be the coupling's doing. Those runs have no gap, with the coupling or without it."]}, "run_times": {"relaxation_and_ground_state": ["The learned potential PET-MAD, first guess at the structure, which DFT may not use (12 atoms): 11 s on 4 vCPUs (AMD EPYC).", "r²SCAN single point, 8 runs (12 atoms): from 10 s (128 k-points, light settings) to 2.5 min (128 k-points, spin-polarised, light settings) on 4 vCPUs (Intel Xeon), summing to 5.3 min.", "r²SCAN single point, 3 runs (spin-polarised): from 7 s (24 atoms, 64 k-points, light settings) to 21 s (12 atoms, 128 k-points, light settings) on 16 vCPUs, summing to 38 s.", "r²SCAN relaxation (12 atoms, 160 k-points, spin-polarised, 4 steps): 14 s on 16 vCPUs (AMD EPYC).", "r²SCAN single point, 14 runs (spin-polarised): from 22 s (12 atoms, 72 k-points, light settings) to 4.7 min (24 atoms, 180 k-points) on 4 vCPUs (Intel Xeon), summing to 21 min.", "r²SCAN relaxation (24 atoms, 180 k-points, spin-polarised, 4 steps): 87 s on 16 vCPUs (Intel Xeon).", "r²SCAN single point with band energies (24 atoms, 180 k-points, bands at 72 k-points, spin-polarised): 3.8 min on 4 vCPUs (Intel Xeon).", "r²SCAN single point with density of states (24 atoms, 54 k-points, 432-point k-mesh for the density of states, spin-polarised): 4.3 min on 4 vCPUs (Intel Xeon).", "r²SCAN+SOC single point with density of states (24 atoms, 54 k-points, 432-point k-mesh for the density of states): 21 min on 16 vCPUs (Intel Xeon).", "Together these used 8.6 vCPU-hours."]}}